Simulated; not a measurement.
{"formula": "LaHfSb", "space_group": "I4/mmm", "property": "plasma frequency and Fermi velocity", "method": {"name": "r²SCAN+rVV10", "program": "The DFT code and BoltzTraP2 26.3.1", "known_error": "In our tests on 28 metals, its plasma frequencies missed the measured ones by 13% in the median and were mostly too high, most of all in the magnets Fe and FeSn, at 1.7 and 2.6 times the measured."}, "notes": ["BoltzTraP2 interpolated the bands from 1088 irreducible k-points. The sums over the Fermi surface are at 300 K, without spin–orbit coupling. The plasma frequency is Drude's, unscreened. All electrons are taken to have one mean free path λ, which isn't calculated. Correlations that make electrons heavier are left out.", "These are the figures of the magnetic order that is given, and can change much with that order.", "The remaining notes are on the crystal's structure and ground state.", "r²SCAN+rVV10 can give a metal moments that are too large, or that the real one lacks, and can choose the wrong order."], "caution": "The crystal's structure or ground state is in some doubt; see the notes after the results.", "structure": {"cell": {"a": 4.344, "c": 17.514}, "sites": [["La", "4e", 0, 0, 0.178], ["Hf", "4c", 0, 0.5, 0], ["Sb", "4e", 0, 0, 0.3806]], "relaxed_in": "r²SCAN+rVV10", "starting_structure": "a calculated one from the Alexandria database"}, "values": {"plasma_frequency_eV": 2.62, "rms_fermi_velocity_1e5_m_per_s": 3.16, "resistivity_times_mean_free_path_1e-16_ohm_m2": 25.1, "lowest_plasma_frequency_eV": 1.32, "highest_plasma_frequency_eV": 3.07, "resistivity_times_mean_free_path_along_best_axis_1e-16_ohm_m2": 18.7, "resistivity_times_mean_free_path_along_worst_axis_1e-16_ohm_m2": 79.4}, "ground_state": {"method": "r²SCAN+rVV10", "program": "dft", "energy_above_hull_meV_per_atom": 171, "magnetic_order": "antiferromagnetic", "kind_of_order_is_decided_in_this_method": false}, "notes_on_the_results": {"notes": ["The plasma frequency is 3.07 eV in the ab plane and 1.32 along c, with a root mean square of 2.62. On their own k-mesh, these sums have 0.73 states per eV and atom at the Fermi level.", "The resistivity times λ is 18.7 × 10⁻¹⁶ Ω m² in the ab plane and 79.4 along c, with a harmonic mean of 25.1.", "The remaining notes are on the crystal's structure and ground state.", "The magnetic order is undecided, since the lowest states are too close to rank with confidence."]}, "run_times": {"this_property": ["r²SCAN+rVV10 single point with band energies, 10 runs (12 atoms, 256 k-points, spin-polarised): from 28 s (bands at 40 k-points) to 2.3 min (bands at 320 k-points) on 16 vCPUs (Intel Xeon), summing to 15 min.", "BoltzTraP2, band interpolation and Boltzmann transport, 5 runs (12 atoms, 18 bands): from 4 s (84 irreducible k-points) to 20 s (1,088 irreducible k-points) on 4 vCPUs (Intel Xeon), summing to 45 s.", "Together these used 4.1 vCPU-hours."]}}